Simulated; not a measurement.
{"formula": "RhPtSb4", "space_group": "P2_1/c", "property": "orbital make-up of the electronic states", "method": {"name": "r²SCAN, with Löwdin's projections of the states", "program": "our DFT code", "known_error": "In our tests on 61 crystals, our DFT code and VASP agreed within 0.05 eV on a centre and 1 point on a share nine times in ten, but another choice of orbitals often changes a share by 10 to 60% of itself, and typically moves a centre by 0.1 eV, or by 0.3 for an early metal's d and 0.7 for a metal's p."}, "notes": ["Our DFT code projects the states on free atoms' orbitals, made orthogonal by Löwdin's method, and our own script averages over energy, so counts and shares are approximate.", "A shell's centre is the mean energy of the middle 80% of its filled states, over all its element's atoms, and its marks are the means around their 10% and 90% points. Its count includes its share of the bonds, so a formally empty shell has one too.", "Energies are from the Fermi level, and states are counted down to −12 eV, or −17 for Sb 5s and Sb 5p. A shell may have gaps between its marks, so its centre is a mean and needn't be a level. Weight in a distant band can pull a mark far out, and the centre too.", "Densities of states are of both spins, and are converged to about 5%, except beside narrow peaks and in dips. Those at the Fermi level are averaged over about 0.1 eV, so beside a steep edge they take in its tail.", "The rest of the states lies in shells that aren't named, such as most elements' outer s, or in no orbital, as between the atoms. Most metals' empty p shells aren't projected on, so their neighbours' counts and shares take in part of that weight.", "These states are calculated without spin–orbit coupling, which would split Pt 5d and Sb 5p."], "structure": {"cell": {"a": 6.472, "b": 6.468, "c": 6.466, "beta": 90.14}, "sites": [["Rh", "2a", 0, 0, 0], ["Pt", "2d", 0.5, 0, 0.5], ["Sb", "4e", 0.1212, 0.1297, 0.3715], ["Sb", "4e", 0.369, 0.6226, 0.376]], "relaxed_in": "r²SCAN", "starting_structure": "a calculated one from the Alexandria database"}, "values": {"filled_shells": {"Rh 4d": {"electrons_per_atom": 8.5, "centre_eV": -2.39, "lower_mark_eV": -4.5, "upper_mark_eV": -1.0}, "Pt 5d": {"electrons_per_atom": 9.0, "centre_eV": -3.58, "lower_mark_eV": -5.4, "upper_mark_eV": -2.1}, "Sb 5s": {"electrons_per_atom": 1.7, "centre_eV": -9.09, "lower_mark_eV": -11.2, "upper_mark_eV": -3.9}, "Sb 5p": {"electrons_per_atom": 3.2, "centre_eV": -2.96, "lower_mark_eV": -6.6, "upper_mark_eV": -0.4}}, "states_at_the_fermi_level_per_eV_per_atom": 0.53, "mean_states_per_eV_per_atom_in_ranges_from_the_fermi_level": {"−1.5 to 0 eV": 0.73, "−0.3 to 0 eV": 0.71, "0 to 0.3 eV": 0.33, "0 to 1.5 eV": 0.21}, "shares_at_the_fermi_level_percent": {"Sb 5p": 76, "Rh 4d": 10, "Pt 5d": 4, "Sb 5s": 3, "the rest": 7}, "states_at_the_fermi_level_per_eV_per_atom_of_its_element": {"Rh 4d": 0.31, "Pt 5d": 0.12, "Sb 5s": 0.028, "Sb 5p": 0.61}}, "ground_state": {"method": "r²SCAN", "program": "our DFT code", "energy_above_hull_meV_per_atom": 59, "magnetic_order": "none"}, "notes_on_the_results": {"notes": ["Within 1.5 eV of the Fermi level the density of states, per eV and atom and averaged over about 0.1 eV, is highest (1.04) at −1.05 eV. Within 1.5 eV of the Fermi level it is lowest (0.015) at +0.75 eV."]}, "run_times": {"this_property": ["Our DFT code, r²SCAN single point with density of states (12 atoms, 6×6×6 k-mesh, 10×10×10 k-mesh for the density of states): 98 s on 16 vCPUs (Intel Xeon)."]}}